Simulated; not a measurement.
{"formula": "AgCuF3", "space_group": "Pbam", "property": "magnetic ordering temperature, exchange couplings and magnons", "method": {"name": "r²SCAN+U (U = 3 eV on Cu) fit to collinear orders' energies, with a classical Monte Carlo", "program": "The DFT code and UppASD 6.0.2", "known_error": "Our tests had too few crystals with such spins to give its error."}, "notes": ["The couplings are from the energies of collinear orders, with the relaxed crystal held. 15 runs were made, in cells of up to 40 atoms. The k-meshes have 16 to 36 points.", "The Curie–Weiss temperature is much rougher than an ordering temperature, and can have the wrong sign where couplings compete.", "With the same couplings, quantum spins S would have mean-field and Curie–Weiss temperatures (S + 1)/S times as large as these classical ones.", "With a U the couplings and magnons may still be too strong. Classical spins order too low, which can hide that in the temperature.", "The remaining notes are on the crystal's structure and ground state.", "In our tests on five chlorides and bromides, the gap in r²SCAN with a U was up to 1.5 eV too narrow. We have tested no fluoride, whose gap may be several eV too narrow.", "r²SCAN+U can choose the wrong magnetic order, or give one to a crystal that really has none.", "Where Cu is beyond divalent, the gap and the moments can be false: r²SCAN with a U gave both to LaCuO₃, whose films are paramagnetic metals (Wang et al., arXiv:2504.07369, 2025).", "With a U, an order of the d orbitals can distort a crystal far more than it really does."], "structure": {"cell": {"a": 5.561, "b": 5.728, "c": 3.916}, "sites": [["Ag", "2a", 0, 0, 0], ["Cu", "2d", 0, 0.5, 0.5], ["F", "2c", 0, 0.5, 0], ["F", "4h", 0.2051, 0.1642, 0.5]], "relaxed_in": "r²SCAN+U (U = 3 eV on Cu)", "starting_structure": "a calculated one from the Alexandria database"}, "values": {"neel_temperature_K": null}, "ground_state": {"method": "r²SCAN+U", "program": "dft", "energy_above_hull_meV_per_atom": 5, "magnetic_order": "antiferromagnetic"}, "notes_on_the_results": {"notes": ["Without a U, this fit gave KCuF₃ five times its measured temperature, so with spins on Cu none of the figures below is given as a value.", "They are fitted to E = −Σ J e·e over pairs of unit vectors, so a positive J favours parallel spins. There are 7 couplings, out to 6.9 Å, which take in those of longer bonds. Of the couplings, 3 are too small to tell from none, and taken as none. The fit misses the energies by 0.05 meV per spin, where those energies span 31 meV per spin. The spins are Cu 1.0 μB, by the orders' net moments.", "The chief couplings in meV, each with the first atom's number of such neighbours and how their spins lie: Cu–Cu −14.0 (2 at 3.92 Å, opposed), +0.8 (4 at 3.99 Å, parallel), −0.14 (8 at 5.59 Å, opposed), −0.02 (4 at 6.80 Å, opposed).", "All of one atom's couplings add up to: Cu +32.4 meV. In such a sum each counts as positive where it favours this order. In the model, parallel spins lie 29 meV per spin above this order, with the structure held.", "In the model this order is stable against every small turn, so no spiral, canting or other order lies lower.", "In a classical Monte Carlo (UppASD) it orders at 57 K, against 125 K in mean field. The Curie–Weiss temperature is −101 K for these classical spins.", "Magnons, by UppASD's linear spin-wave theory without anisotropy: their band is 71 meV wide, and long waves travel at 35 km/s in the fastest direction and 9.7 in the slowest.", "The remaining notes are on the crystal's structure and ground state.", "The crystal's relaxation began in space group P4/mbm with 10 atoms in the primitive cell, and didn't keep that symmetry.", "Another structure of this formula, one from our own calculations in space group Pnma, lies 5 meV per atom below the crystal."]}, "run_times": {"this_property": ["r²SCAN+U single point, 12 runs (spin-polarised): from 22 s (20 atoms, 36 k-points) to 1.8 min (40 atoms, 16 k-points) on 4 vCPUs (Intel Xeon), summing to 12 min.", "r²SCAN+U single point, 3 runs (40 atoms, 3×3×3 k-mesh, spin-polarised): 17 to 42 s each on 16 vCPUs (Intel Xeon), summing to 83 s.", "UppASD, classical Heisenberg Monte Carlo temperature scan with the model's ground state and spin waves (4 spins and 36 couplings per cell, supercells of some thousands of spins): 19 s on 16 vCPUs (Intel Xeon).", "Together these used 76 vCPU-minutes."]}}